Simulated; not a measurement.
{"formula": "Rb5NbS4F2", "space_group": "Amm2", "property": "band gap", "method": {"name": "HSE06, without phonons or spin–orbit coupling, but for the values that name the coupling", "program": "dft", "known_error": "We have no test on such crystals, and in our tests on other compounds of early transition metals HSE06 was usually wider than the measured gap, mostly an edge of absorption, by 0.4 to 1.0 eV."}, "notes": ["Coordinates of k are in the reciprocal axes of the conventional cell."], "values": {"band_gap_eV": 3.62, "gap_type": "direct", "valence_top_at": "zone-boundary point k = (0.5, 1, 0)", "conduction_bottom_at": "zone-boundary point k = (0.5, 1, 0)", "least_direct_gap_eV": 3.62, "band_gap_with_spin_orbit_eV": 3.62}, "structure": {"cell": {"a": 8.477, "b": 12.15, "c": 7.317}, "sites": [["Rb", "2a", 0, 0, 0], ["Rb", "8f", 0.225, 0.2041, 0.393], ["Nb", "2b", 0.5, 0, 0.883], ["S", "4c", 0.2788, 0, 0.7035], ["S", "4e", 0.5, 0.1482, 0.0732], ["F", "4d", 0, 0.2053, 0.1265]], "relaxed_in": "r²SCAN+rVV10", "starting_structure": "a calculated one from the Alexandria database"}, "ground_state": {"method": "r²SCAN+rVV10", "program": "dft", "energy_above_hull_meV_per_atom": 67, "band_gap_eV": 2.96, "magnetic_order": "none"}, "notes_on_the_results": {"notes": ["Spin–orbit coupling doesn't change the gap in r²SCAN on this structure, and so is taken not to change HSE06's."]}, "run_times": {"this_property": ["HSE06 single point with band energies (12 atoms, 36 k-points, bands at 3 k-points): 26 s on 16 vCPUs (Intel Xeon).", "r²SCAN single point, 2 runs (12 atoms): 14 s (36 k-points) and 24 s (90 k-points) on 4 vCPUs (Intel Xeon).", "r²SCAN single point with band energies, 2 runs (12 atoms, 36 k-points): 9 s (bands at 4 k-points) and 36 s (bands at 44 k-points) on 4 vCPUs.", "r²SCAN+SOC single point with band energies (12 atoms, 36 k-points, with a search for the band edges over many further k-points): 60 s on 16 vCPUs (Intel Xeon).", "Together these used 28 vCPU-minutes.", "Of these, the runs added for a study of the band edges with spin–orbit coupling (methods run: r²SCAN, r²SCAN+SOC) used 22 vCPU-minutes.", "A calculation may also rest on runs that weren't added for it."]}}